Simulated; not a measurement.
{"formula": "In2Ge2O7", "space_group": "C2/m", "property": "Seebeck coefficient against doping and temperature", "of": {"carriers": "holes"}, "method": {"name": "Boltzmann equation at a constant relaxation time, on HSE06's bands with spin–orbit coupling, as our own script fitted them to its levels and r²SCAN's", "program": "The DFT code and BoltzTraP2 26.3.1", "known_error": "In our only tests with gaps over 1 eV in r²SCAN, on three oxides and TiCoSb, whose gaps reach 2.2 eV, it fell short of all 14 measured coefficients, typically by a third."}, "notes": ["BoltzTraP2 interpolated the bands from 343 k-points that symmetry leaves distinct, and misses further points near the edges by about 2 meV.", "Each mass is that of one parabolic band with as many holes and the same conductivity or Seebeck coefficient.", "The values without an axis are for grains of all orientations side by side. In so low a symmetry the axes are the conductivity's principal ones, which are found anew at each doping and temperature.", "While one sign of carrier conducts, the coefficient depends on how the relaxation time changes with energy, and not on its length. The second set of values has scattering in proportion to the density of states, which in doped crystals missed measurements by more, nearly always falling short, and sometimes had the wrong sign.", "Doping only moves the Fermi level in the static crystal's bands, which is crude at 10²¹ per cm³. Phonon drag and polarons are left out, and whether the crystal can be so doped or so heated isn't calculated.", "The remaining notes are on the crystal's structure and ground state.", "The gap in r²SCAN is typically 20 to 30% too narrow, by our tests."], "caution": "Some of these results are doubtful; see the notes after them.", "values": {"net_doping_per_cm3": [1e+18, 1e+19, 1e+20, 1e+21], "seebeck_coefficient_microvolt_per_K": {"300 K": [703, 505, 309, 136], "600 K": [803, 604, 407, 216], "900 K": [855, 657, 458, 263]}, "seebeck_coefficient_with_scattering_by_density_of_states_microvolt_per_K": {"300 K": [629, 431, 237, 63], "600 K": [731, 533, 335, 146], "900 K": [793, 594, 396, 203]}, "seebeck_coefficient_by_axis_microvolt_per_K": {"best conducting": {"300 K": [706, 507, 312, 141], "600 K": [805, 607, 409, 218], "900 K": [852, 654, 456, 260]}, "second": {"300 K": [700, 502, 306, 132], "600 K": [798, 600, 402, 211], "900 K": [850, 652, 453, 258]}, "third": {"300 K": [703, 504, 308, 128], "600 K": [803, 605, 408, 218], "900 K": [866, 668, 470, 277]}}, "conductivity_over_relaxation_time_1e18_per_ohm_m_s": {"300 K": [0.013, 0.13, 1.3, 10], "600 K": [0.0075, 0.075, 0.74, 6.7], "900 K": [0.0052, 0.052, 0.52, 4.9]}, "conductivity_over_relaxation_time_by_axis_1e18_per_ohm_m_s": {"best conducting": {"300 K": [0.018, 0.18, 1.7, 14], "600 K": [0.011, 0.11, 1.1, 9.6], "900 K": [0.0074, 0.074, 0.73, 6.9]}, "second": {"300 K": [0.012, 0.12, 1.2, 9.6], "600 K": [0.0069, 0.069, 0.68, 6.1], "900 K": [0.0047, 0.047, 0.46, 4.3]}, "third": {"300 K": [0.0087, 0.087, 0.85, 6.8], "600 K": [0.005, 0.05, 0.5, 4.4], "900 K": [0.0036, 0.036, 0.36, 3.4]}}, "fermi_level_below_the_valence_band_top_eV": {"300 K": [-0.15, -0.09, -0.03, 0.05], "600 K": [-0.37, -0.25, -0.13, 0.0], "900 K": [-0.62, -0.44, -0.26, -0.07]}, "conductivity_mass_in_electron_masses": {"300 K": [2.2, 2.2, 2.3, 2.7], "600 K": [3.7, 3.7, 3.8, 4.2], "900 K": [5.4, 5.4, 5.4, 5.8]}, "seebeck_mass_in_electron_masses": {"300 K": [5.1, 5.1, 5.1, 5.3], "600 K": [5.5, 5.5, 5.5, 5.5], "900 K": [5.5, 5.5, 5.5, 5.4]}, "highest_power_factor_over_relaxation_time_1e10_W_per_m_K2_s": {"300 K": 19, "600 K": 31, "900 K": 34}, "doping_at_that_power_factor_per_cm3": {"300 K": 7e+20, "600 K": 1e+21, "900 K": 1e+21}, "seebeck_coefficient_at_that_power_factor_microvolt_per_K": {"300 K": 161, "600 K": 216, "900 K": 263}, "gap_of_these_bands_eV": 3.86}, "structure": {"cell": {"a": 6.7, "b": 8.825, "c": 4.944, "beta": 102.47}, "sites": [["In", "4g", 0, 0.3072, 0], ["Ge", "4i", 0.2338, 0, 0.407], ["O", "2c", 0, 0, 0.5], ["O", "4i", 0.4087, 0, 0.7269], ["O", "8j", 0.2399, 0.1654, 0.2116]], "relaxed_in": "r²SCAN", "starting_structure": "a measured one from the Crystallography Open Database"}, "ground_state": {"method": "r²SCAN", "program": "dft", "energy_above_hull_meV_per_atom": 0, "magnetic_order": "none"}, "notes_on_the_results": {"notes": ["The bands are r²SCAN's, corrected by a fit to HSE06's own levels at 48 k-points. Near the edges the fit misses a point that is left out of it by about 6 meV, on average.", "The bands have a gap of 3.86 eV, against a gap of 2.75 eV in r²SCAN with spin–orbit coupling.", "Within 0.3 eV of their top, the valence bands have maxima at a point near k = (0.25, 0, 0.38) (2 valleys), at Γ (one valley, 0.01 eV lower), at a point near k = (0.32, 0.82, −0.46) (2 valleys, 0.24 eV lower) and at the zone-boundary point k = (0, 0, 0.5) (one valley, 0.30 eV lower). Here k is in the reciprocal axes of the conventional cell. Valleys with a barrier of under 15 meV between them count as one.", "The highest power factor is sought among the dopings of 10¹⁷ to 10²¹ per cm³ that give the coefficient the carriers' own sign, and leave the Fermi level within 0.5 eV of the gap. At 600 and 900 K it is still rising at one of those limits."]}, "run_times": {"this_property": ["r²SCAN+SOC single point with band energies, 6 runs (11 atoms, 75 k-points): from 12 s (bands at 12 k-points) to 29 s (bands at 129 k-points) on 16 vCPUs (AMD EPYC), summing to 2.1 min.", "Gaussian-process model of a hybrid's correction to the bands, 3 runs: 1 to 3 s each on 4 vCPUs (Intel Xeon), summing to 6 s.", "HSE06+SOC single point with band energies, 2 runs (11 atoms, 30 k-points, light settings): 4.0 min (bands at 20 k-points) and 5.9 min (bands at 16 k-points) on 16 vCPUs.", "BoltzTraP2, band interpolation and Boltzmann transport (11 atoms, 10 bands, 343 irreducible k-points): 7 s on 4 vCPUs (Intel Xeon).", "BoltzTraP2, band interpolation and search for valleys (11 atoms, 10 bands, 343 irreducible k-points): 4 s on 4 vCPUs (Intel Xeon).", "Together these used 3.2 vCPU-hours."]}}